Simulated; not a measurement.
{"formula": "C28H26N4O10S2", "space_group": "P-1", "property": "effective masses", "method": {"name": "r²SCAN+rVV10 without spin–orbit coupling or phonons, as the bare bands' conductivity masses, averaged over each edge's carriers at 300 K", "program": "The DFT code and BoltzTraP2 26.3.1"}, "notes": ["A carrier's mass is the harmonic mean over directions.", "The distance to the next band is the least at one k-point, among the states within 0.1 eV of the edge.", "A density-of-states mass gives the effective density of states at 300 K, and can lie under the conductivity mass where a band isn't parabolic.", "Values are capped at 50 mₑ. A heavier mass is only rough, and the interpolation's noise can make it far too light.", "Coordinates of k are in the reciprocal axes of the conventional cell.", "The remaining notes are on the crystal's structure and ground state.", "In a crystal of molecules, the gap in r²SCAN+rVV10 was typically 35 to 45% narrower than by G₀W₀ in our tests."], "structure": {"cell": {"a": 5.484, "b": 7.868, "c": 15.741, "alpha": 81.38, "beta": 86.98, "gamma": 77.84}, "sites": [["C", "2i", 0.0018, 0.0201, 0.2684], ["C", "2i", 0.1253, 0.0698, 0.1939], ["C", "2i", 0.1551, 0.1672, 0.993], ["C", "2i", 0.1935, 0.6838, 0.8416], ["C", "2i", 0.1813, 0.2695, 0.065], ["C", "2i", 0.2255, 0.8754, 0.7095], ["C", "2i", 0.2568, 0.5607, 0.527], ["C", "2i", 0.3262, 0.7276, 0.7677], ["C", "2i", 0.3109, 0.3541, 0.6628], ["C", "2i", 0.3311, 0.1993, 0.9172], ["C", "2i", 0.3434, 0.9218, 0.6271], ["C", "2i", 0.3417, 0.6327, 0.4482], ["C", "2i", 0.3802, 0.0533, 0.4973], ["C", "2i", 0.4136, 0.4278, 0.5792], ["H", "2i", 0.0354, 0.799, 0.0308], ["H", "2i", 0.083, 0.9005, 0.3088], ["H", "2i", 0.0672, 0.6048, 0.5492], ["H", "2i", 0.0861, 0.5941, 0.219], ["H", "2i", 0.1226, 0.4106, 0.0478], ["H", "2i", 0.1961, 0.0264, 0.0162], ["H", "2i", 0.2607, 0.5671, 0.8869], ["H", "2i", 0.2171, 0.7348, 0.4085], ["H", "2i", 0.3044, 0.9964, 0.1744], ["H", "2i", 0.2905, 0.6199, 0.1471], ["H", "2i", 0.3742, 0.2435, 0.0851], ["H", "2i", 0.3972, 0.1993, 0.7723], ["H", "2i", 0.5053, 0.6418, 0.7574], ["O", "2i", 0.0884, 0.3952, 0.6814], ["O", "2i", 0.1785, 0.5429, 0.1714], ["O", "2i", 0.3123, 0.1194, 0.8542], ["O", "2i", 0.4809, 0.2969, 0.9219], ["O", "2i", 0.4763, 0.2449, 0.7127], ["N", "2i", 0.0307, 0.2178, 0.1413], ["N", "2i", 0.2271, 0.0402, 0.566], ["S", "2i", 0.3496, 0.1789, 0.3978]], "relaxed_in": "r²SCAN+rVV10", "starting_structure": "a measured one from the Crystallography Open Database"}, "values": {"electron_mass_mₑ": 12, "electron_masses_by_direction_mₑ": {"along a": 4.5, "at 22° from [011]": "over 50", "at 18° from [01−1]": "over 50"}, "electron_density_of_states_mass_mₑ": 7.2, "effective_density_of_conduction_states_at_300_K_per_cm3": 4.9e+20, "conduction_bottom_at": "zone-boundary point k = (0.5, 0.5, 0.5)", "distance_to_the_next_conduction_band_eV": 0.77, "hole_mass_mₑ": 5.7, "hole_masses_by_direction_mₑ": {"at 10° from [110]": 3.1, "at 21° from the normal to the bc plane": 5.5, "at 3° from the normal to the ab plane": 35}, "hole_density_of_states_mass_mₑ": 4.3, "effective_density_of_valence_states_at_300_K_per_cm3": 2.2e+20, "valence_top_at": "zone-boundary point k = (0.5, 0.5, 0)", "distance_to_the_next_valence_band_eV": 0.08}, "ground_state": {"method": "r²SCAN+rVV10", "program": "dft", "energy_above_hull_meV_per_atom": 201, "magnetic_order": "none"}, "notes_on_the_results": {"notes": ["Electrons, whose edge lies at the zone-boundary point k = (0.5, 0.5, 0.5): 4.53 mₑ along a, 61 at 22° from [011] and 76 at 18° from [01−1], with a harmonic mean of 12.0. Their density-of-states mass, with all bands and valleys, is 7.23 mₑ. At the edge's own wavevector, the next band lies 0.82 eV higher. Among the states within 0.1 eV of the edge, that vertical distance falls to about 0.77 eV.", "The valence band comes within 0.02 eV of its top at the zone-boundary point k = (0.5, 0.5, 0.5) too.", "The remaining notes are on the crystal's structure and ground state.", "Its volume ends 6% smaller than in the measured structure from which it began. The calculation leaves out thermal and zero-point expansion."], "on_the_method": {"known_error": "We have no test on crystals of molecules or on bands as narrow as its electrons' and holes', whose masses depend strongly on the functional, and whose real carriers often hop as small polarons."}}, "run_times": {"this_property": ["r²SCAN+rVV10 single point with band energies, 4 runs (70 atoms, 18 k-points): from 37 s (bands at 50 k-points) to 2.5 min (bands at 320 k-points) on 16 vCPUs (Intel Xeon), summing to 6.6 min.", "BoltzTraP2, band interpolation and Boltzmann transport (70 atoms, 6 bands, 196 irreducible k-points): 3 s on 4 vCPUs (AMD EPYC).", "Together these used 1.8 vCPU-hours."]}}